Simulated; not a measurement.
{"material": "amorphous La₁O₁.₀₉N₀.₂₇ on Si", "family": "amorphous insulators on silicon, germanium and other cubic channels", "design": {"channel": "Si", "host": "La", "guest": null, "share": 0.3, "nitrogen": 0.2}, "what": "one periodic stack of amorphous La₁O₁.₀₉N₀.₂₇ and Si(001), with two interfaces", "formula": "La43N15O58Si88", "method": "A stack is periodic, with two abrupt interfaces on Si(001), and has no native oxide, interlayer, hydrogen or fixed charge. The insulator has just enough extra anions to take the electrons of the faces' cut bonds. The insulator was melted and quenched between the faces by the learned potential PET-MAD, with every mass set to 25 u, under restraints that keep the channel whole, its back bonds free of anions, the anions apart and the film unpolarised. Then r²SCAN relaxed it for up to about eight steps at one k-point, with the channel's inner planes held, and lined up the two sides by the potentials at their atoms. The insulator's edges are medians over 6 cells of the glass alone, which PET-MAD quenched and r²SCAN relaxed. They are from PBE0 with 1/ε∞ of exact exchange, in one snapshot of PET-MAD's zero-point and 300 K vibrations. The channel's edges are HSE06's at r²SCAN's lattice, with the valence edge raised as spin–orbit coupling raises r²SCAN's. The code is our DFT code, but for the channel's lattice and spin–orbit shift and the glass's ε∞, which are VASP's.", "check_against_measurements": {"summary": "This method failed its check, against internal photoemission from one group on 12 channels and photoemission from seven groups on silicon. Between channels, a change in the insulator's conduction edge over the channel's valence edge was 0.68 eV off (root mean square), where 0.5 was allowed and predicting no change gives 0.70. A change of insulator was 0.69 eV off for electrons, against 0.64, and 0.87 for holes, against 0.92. Without silica, both were about twice as far off as predicting no change. Against internal photoemission, the conduction edges of insulators other than silica lay 0.5 eV too low on silicon, on average, and 0.5 eV too high on germanium. Barriers for holes were 0.7 eV too high on average, and Al₂O₃'s and HfO₂'s on silicon 0.9 to 2.3 eV too high. Nine of the alloy channels weren't compared, SiGe among them. The channel's gap, which the barrier for electrons subtracts, is unchecked, as are the density, the permittivity and the bonds.", "properties": {}}, "caveats": ["The potential feels no long-range field, and it sets where the ions near the interface end up, and so the interface's dipole. Melting eight pairs again in r²SCAN moved their mean barriers by up to 0.7 eV, and the standard errors leave that out.", "A stack has a gap if r²SCAN gives it over 0.3 eV at its one k-point. The others are averaged in, and the mean is unsound if they are the majority.", "By our own rule, a cell is partly crystallised if its cations' strongest Bragg peak is over half a perfect crystal's. Glassy ones have 0.15 to 0.4 of it, and some lie between.", "The hybrid's gaps of these glasses can miss those of real films by about 2 eV either way. Silica's is 9.9 eV against a measured 8.9 (Afanas'ev and Stesmans, 2000)."], "against_photoemission": "This very pair wasn't compared. In the check's AlLaO₃ on Si, the insulator's conduction edge over the channel's valence edge is within 0.1 eV of one group's measured value, and the barrier for holes is 0.36 eV above what follows from that group's gap of the insulator. In the check's LaLuO₃ on Si, the insulator's conduction edge over the channel's valence edge is 0.12 eV below one group's measured value, and the barrier for holes is 0.21 eV above what follows from that group's gap of the insulator. In the check's LaScO₃ on Si, the insulator's conduction edge over the channel's valence edge is 0.18 eV below one group's measured value, and the barrier for holes is within 0.1 eV of what follows from that group's gap of the insulator. Nitrogen moves the valence edge, and this design may miss by another amount.", "this_stack": {"electron_barrier_ev": 0.67, "hole_barrier_ev": 1.421, "r2scan_gap_at_one_k_point_ev": 0.442}, "mean_of_all_stacks": {"electron_barrier_ev": 1.034, "hole_barrier_ev": 1.057, "percent_with_a_gap": 60.0}, "partly_crystallised": false, "strongest_bragg_peak_of_the_cations": 0.318, "mean_atom_of_the_channel_faces": {"bonds_to_insulator_anions": 1.812, "bonds_to_insulator_cations": 0.0, "bonds_along_the_face": 0.125, "share_with_under_four_bonds": 0.062}, "largest_force_left_ev_angstrom": 0.963, "quench_ps": 13.8, "structure_from_learned_potential": {"lattice_angstrom": [[10.88, 0.0, 0.0], [0.0, 10.88, 0.0], [0.0, 0.0, 33.257]], "sites_fractional": [["Si", 0.0029, 0.0082, 0.3991], ["Si", 0.211, 0.2042, 0.4133], ["Si", 0.0277, 0.5147, 0.4104], ["Si", 0.2342, 0.7237, 0.4075], ["Si", 0.5267, 0.0253, 0.4122], ["Si", 0.7461, 0.2292, 0.407], ["Si", 0.4943, 0.5066, 0.4132], ["Si", 0.7967, 0.8039, 0.4178], ["Si", 0.1291, 0.3659, 0.3703], ["Si", 0.3727, 0.1227, 0.3721], ["Si", 0.1289, 0.8683, 0.3664], ["Si", 0.38, 0.6242, 0.3673], ["Si", 0.6251, 0.3792, 0.3724], ["Si", 0.8739, 0.129, 0.3615], ["Si", 0.6347, 0.8777, 0.3729], ["Si", 0.8787, 0.6346, 0.3753], ["Si", 0.0031, 0.2567, 0.3256], ["Si", 0.2547, 0.9987, 0.3277], ["Si", 0.9976, 0.7471, 0.3275], ["Si", 0.2508, 0.4964, 0.3281], ["Si", 0.4993, 0.251, 0.3298], ["Si", 0.7465, 0.9974, 0.326], ["Si", 0.5057, 0.7547, 0.3288], ["Si", 0.7521, 0.5056, 0.331], ["Si", 0.125, 0.125, 0.2862], ["Si", 0.375, 0.375, 0.2862], ["Si", 0.125, 0.625, 0.2862], ["Si", 0.375, 0.875, 0.2862], ["Si", 0.625, 0.125, 0.2862], ["Si", 0.875, 0.375, 0.2862], ["Si", 0.625, 0.625, 0.2862], ["Si", 0.875, 0.875, 0.2862], ["Si", 0.0, 0.0, 0.2454], ["Si", 0.25, 0.25, 0.2454], ["Si", 0.0, 0.5, 0.2454], ["Si", 0.25, 0.75, 0.2454], ["Si", 0.5, 0.0, 0.2454], ["Si", 0.75, 0.25, 0.2454], ["Si", 0.5, 0.5, 0.2454], ["Si", 0.75, 0.75, 0.2454], ["Si", 0.125, 0.375, 0.2045], ["Si", 0.375, 0.125, 0.2045], ["Si", 0.125, 0.875, 0.2045], ["Si", 0.375, 0.625, 0.2045], ["Si", 0.625, 0.375, 0.2045], ["Si", 0.875, 0.125, 0.2045], ["Si", 0.625, 0.875, 0.2045], ["Si", 0.875, 0.625, 0.2045], ["Si", 0.0, 0.25, 0.1636], ["Si", 0.25, 0.0, 0.1636], ["Si", 0.0, 0.75, 0.1636], ["Si", 0.25, 0.5, 0.1636], ["Si", 0.5, 0.25, 0.1636], ["Si", 0.75, 0.0, 0.1636], ["Si", 0.5, 0.75, 0.1636], ["Si", 0.75, 0.5, 0.1636], ["Si", 0.125, 0.125, 0.1227], ["Si", 0.375, 0.375, 0.1227], ["Si", 0.125, 0.625, 0.1227], ["Si", 0.375, 0.875, 0.1227], ["Si", 0.625, 0.125, 0.1227], ["Si", 0.875, 0.375, 0.1227], ["Si", 0.625, 0.625, 0.1227], ["Si", 0.875, 0.875, 0.1227], ["Si", 0.9989, 0.9999, 0.0808], ["Si", 0.2536, 0.2465, 0.0812], ["Si", 0.0, 0.4986, 0.0814], ["Si", 0.2525, 0.7482, 0.0817], ["Si", 0.505, 0.9965, 0.0821], ["Si", 0.749, 0.2525, 0.0812], ["Si", 0.5071, 0.4934, 0.0803], ["Si", 0.7525, 0.7481, 0.0797], ["Si", 0.1261, 0.37, 0.041], ["Si", 0.3879, 0.1251, 0.0405], ["Si", 0.1237, 0.8716, 0.0407], ["Si", 0.3833, 0.6223, 0.0418], ["Si", 0.6331, 0.3728, 0.0354], ["Si", 0.8687, 0.1248, 0.0402], ["Si", 0.6306, 0.8794, 0.0386], ["Si", 0.8752, 0.6182, 0.0384], ["Si", 0.9807, 0.2629, 0.0003], ["Si", 0.2812, 0.972, 0.0046], ["Si", 0.0215, 0.7225, 0.9988], ["Si", 0.2363, 0.5175, 0.0031], ["Si", 0.5472, 0.2075, 0.9974], ["Si", 0.712, 0.0441, 0.9977], ["Si", 0.4901, 0.7633, 0.9995], ["Si", 0.7817, 0.4766, 0.9902], ["La", 0.2638, 0.2399, 0.9537], ["La", 0.6921, 0.5291, 0.6598], ["O", 0.3738, 0.6379, 0.891], ["La", 0.1305, 0.7274, 0.721], ["O", 0.7169, 0.1007, 0.5485], ["La", 0.3824, 0.8497, 0.909], ["O", 0.6016, 0.3518, 0.5062], ["N", 0.7188, 0.9157, 0.7075], ["La", 0.2095, 0.5761, 0.5028], ["La", 0.4319, 0.2358, 0.8515], ["O", 0.1366, 0.6156, 0.4244], ["N", 0.0952, 0.0996, 0.4285], ["O", 0.8868, 0.2929, 0.8595], ["O", 0.6359, 0.1319, 0.4228], ["O", 0.2308, 0.3469, 0.5096], ["O", 0.5896, 0.5888, 0.4408], ["La", 0.1397, 0.0329, 0.6683], ["O", 0.4167, 0.1907, 0.5489], ["O", 0.0954, 0.4005, 0.638], ["O", 0.168, 0.8436, 0.8947], ["La", 0.7726, 0.1568, 0.8908], ["O", 0.3204, 0.3999, 0.8211], ["O", 0.2487, 0.2003, 0.8872], ["O", 0.0018, 0.6929, 0.7803], ["La", 0.0399, 0.9734, 0.939], ["O", 0.9402, 0.0351, 0.8798], ["O", 0.3771, 0.8642, 0.9902], ["O", 0.8186, 0.888, 0.7942], ["O", 0.8409, 0.5413, 0.5277], ["N", 0.3847, 0.8109, 0.6068], ["La", 0.6129, 0.9325, 0.8056], ["O", 0.1538, 0.1974, 0.7073], ["La", 0.2863, 0.922, 0.7906], ["La", 0.8873, 0.8007, 0.6515], ["La", 0.4707, 0.979, 0.5672], ["N", 0.1299, 0.6169, 0.9878], ["N", 0.7356, 0.5321, 0.9454], ["O", 0.4454, 0.9153, 0.8479], ["O", 0.2488, 0.0213, 0.9588], ["O", 0.9805, 0.4593, 0.4535], ["La", 0.7485, 0.466, 0.4732], ["O", 0.7614, 0.0106, 0.9517], ["O", 0.9022, 0.9177, 0.4259], ["O", 0.5766, 0.7269, 0.783], ["O", 0.9467, 0.8736, 0.5865], ["La", 0.8287, 0.511, 0.8725], ["O", 0.5507, 0.4201, 0.8717], ["La", 0.7251, 0.1538, 0.6662], ["O", 0.2891, 0.6785, 0.7945], ["La", 0.0339, 0.3702, 0.7047], ["O", 0.6469, 0.1446, 0.8337], ["N", 0.3104, 0.8568, 0.7201], ["O", 0.9594, 0.0609, 0.5067], ["O", 0.1511, 0.0952, 0.6034], ["La", 0.1292, 0.5284, 0.8057], ["O", 0.7855, 0.736, 0.8736], ["O", 0.1487, 0.5695, 0.5729], ["La", 0.1687, 0.8026, 0.5811], ["La", 0.5065, 0.6473, 0.5824], ["La", 0.8268, 0.7497, 0.5425], ["O", 0.2877, 0.7759, 0.4501], ["O", 0.0465, 0.1945, 0.9622], ["La", 0.754, 0.0476, 0.4873], ["La", 0.1453, 0.9263, 0.4832], ["O", 0.5579, 0.0548, 0.6308], ["N", 0.4197, 0.4333, 0.6009], ["N", 0.7749, 0.6505, 0.608], ["N", 0.0819, 0.9966, 0.8019], ["N", 0.2159, 0.5052, 0.7156], ["O", 0.814, 0.2513, 0.4513], ["O", 0.0743, 0.7557, 0.5155], ["O", 0.3647, 0.134, 0.7939], ["La", 0.4312, 0.6195, 0.736], ["O", 0.2957, 0.4581, 0.9606], ["La", 0.5117, 0.5077, 0.937], ["La", 0.9385, 0.0969, 0.5795], ["O", 0.3965, 0.4407, 0.4428], ["La", 0.9506, 0.4725, 0.5875], ["La", 0.0778, 0.1857, 0.8397], ["O", 0.6056, 0.8122, 0.5381], ["La", 0.2394, 0.2889, 0.5787], ["N", 0.5091, 0.6452, 0.6721], ["La", 0.0365, 0.2618, 0.4829], ["La", 0.4124, 0.2672, 0.4815], ["La", 0.3032, 0.3013, 0.7546], ["La", 0.9291, 0.0269, 0.7543], ["O", 0.7508, 0.3321, 0.6251], ["N", 0.66, 0.9874, 0.7276], ["O", 0.7694, 0.5022, 0.8026], ["La", 0.4733, 0.8676, 0.6702], ["O", 0.8065, 0.2655, 0.7255], ["O", 0.4959, 0.2468, 0.9518], ["N", 0.5342, 0.7247, 0.9528], ["O", 0.8502, 0.6193, 0.6988], ["O", 0.7472, 0.7903, 0.4642], ["La", 0.5055, 0.7655, 0.476], ["La", 0.7531, 0.7634, 0.9409], ["La", 0.5864, 0.2987, 0.5745], ["O", 0.091, 0.3206, 0.7812], ["O", 0.3961, 0.6463, 0.5208], ["La", 0.1515, 0.6353, 0.9161], ["O", 0.0095, 0.2926, 0.5537], ["N", 0.0248, 0.5892, 0.864], ["La", 0.6949, 0.3232, 0.7817], ["N", 0.9701, 0.7793, 0.9544], ["O", 0.0999, 0.7329, 0.6485], ["O", 0.4985, 0.9881, 0.4592], ["O", 0.5119, 0.4187, 0.7621], ["O", 0.882, 0.3625, 0.9815], ["La", 0.9755, 0.8224, 0.8426], ["La", 0.4583, 0.5734, 0.8306], ["La", 0.2624, 0.5448, 0.6414], ["O", 0.2749, 0.9376, 0.5333], ["O", 0.9138, 0.0722, 0.6516], ["O", 0.0076, 0.9035, 0.7084], ["La", 0.793, 0.6781, 0.7639]]}, "structure_after_r2scan": {"lattice_angstrom": [[10.88, 0.0, 0.0], [0.0, 10.88, 0.0], [0.0, 0.0, 33.257]], "sites_fractional": [["Si", 0.9987, 0.0054, 0.3983], ["Si", 0.2078, 0.2017, 0.4146], ["Si", 0.0255, 0.5128, 0.4107], ["Si", 0.2307, 0.7223, 0.4064], ["Si", 0.5229, 0.023, 0.4107], ["Si", 0.7409, 0.2278, 0.4061], ["Si", 0.492, 0.5033, 0.4123], ["Si", 0.7909, 0.8013, 0.4167], ["Si", 0.1291, 0.3637, 0.3711], ["Si", 0.3675, 0.1225, 0.3719], ["Si", 0.1263, 0.8676, 0.3655], ["Si", 0.3771, 0.6219, 0.3668], ["Si", 0.6239, 0.3789, 0.3713], ["Si", 0.8717, 0.1285, 0.361], ["Si", 0.6328, 0.877, 0.3714], ["Si", 0.8776, 0.6324, 0.3749], ["Si", 0.0033, 0.2567, 0.3258], ["Si", 0.2534, 0.998, 0.3273], ["Si", 0.9963, 0.7457, 0.3271], ["Si", 0.2484, 0.494, 0.3278], ["Si", 0.4972, 0.249, 0.3295], ["Si", 0.7458, 0.9971, 0.3253], ["Si", 0.5035, 0.7525, 0.3284], ["Si", 0.7516, 0.5051, 0.3303], ["Si", 0.125, 0.125, 0.2862], ["Si", 0.375, 0.375, 0.2862], ["Si", 0.125, 0.625, 0.2862], ["Si", 0.375, 0.875, 0.2862], ["Si", 0.625, 0.125, 0.2862], ["Si", 0.875, 0.375, 0.2862], ["Si", 0.625, 0.625, 0.2862], ["Si", 0.875, 0.875, 0.2862], ["Si", 0.0, 0.0, 0.2454], ["Si", 0.25, 0.25, 0.2454], ["Si", 0.0, 0.5, 0.2454], ["Si", 0.25, 0.75, 0.2454], ["Si", 0.5, 0.0, 0.2454], ["Si", 0.75, 0.25, 0.2454], ["Si", 0.5, 0.5, 0.2454], ["Si", 0.75, 0.75, 0.2454], ["Si", 0.125, 0.375, 0.2045], ["Si", 0.375, 0.125, 0.2045], ["Si", 0.125, 0.875, 0.2045], ["Si", 0.375, 0.625, 0.2045], ["Si", 0.625, 0.375, 0.2045], ["Si", 0.875, 0.125, 0.2045], ["Si", 0.625, 0.875, 0.2045], ["Si", 0.875, 0.625, 0.2045], ["Si", 0.0, 0.25, 0.1636], ["Si", 0.25, 0.0, 0.1636], ["Si", 0.0, 0.75, 0.1636], ["Si", 0.25, 0.5, 0.1636], ["Si", 0.5, 0.25, 0.1636], ["Si", 0.75, 0.0, 0.1636], ["Si", 0.5, 0.75, 0.1636], ["Si", 0.75, 0.5, 0.1636], ["Si", 0.125, 0.125, 0.1227], ["Si", 0.375, 0.375, 0.1227], ["Si", 0.125, 0.625, 0.1227], ["Si", 0.375, 0.875, 0.1227], ["Si", 0.625, 0.125, 0.1227], ["Si", 0.875, 0.375, 0.1227], ["Si", 0.625, 0.625, 0.1227], ["Si", 0.875, 0.875, 0.1227], ["Si", 0.9965, 0.0027, 0.0811], ["Si", 0.2516, 0.2486, 0.0814], ["Si", 0.9982, 0.5001, 0.0818], ["Si", 0.2512, 0.7501, 0.0819], ["Si", 0.5027, 0.9986, 0.0823], ["Si", 0.7475, 0.2538, 0.0814], ["Si", 0.5047, 0.4959, 0.0804], ["Si", 0.7502, 0.75, 0.0802], ["Si", 0.1242, 0.3722, 0.0415], ["Si", 0.3852, 0.1286, 0.0408], ["Si", 0.1201, 0.8746, 0.0417], ["Si", 0.3815, 0.6249, 0.0417], ["Si", 0.6305, 0.3752, 0.0358], ["Si", 0.8669, 0.127, 0.0401], ["Si", 0.6282, 0.8819, 0.039], ["Si", 0.8712, 0.62, 0.0393], ["Si", 0.9768, 0.2685, 0.0006], ["Si", 0.2746, 0.9781, 0.0055], ["Si", 0.017, 0.7262, 0.0007], ["Si", 0.2317, 0.5212, 0.0038], ["Si", 0.5427, 0.2114, 0.9973], ["Si", 0.7077, 0.0478, 0.9982], ["Si", 0.4853, 0.7702, 0.9996], ["Si", 0.7765, 0.4811, 0.9911], ["La", 0.2568, 0.2475, 0.9522], ["La", 0.6837, 0.5408, 0.6612], ["O", 0.3491, 0.6532, 0.8949], ["La", 0.1334, 0.7367, 0.7224], ["O", 0.7046, 0.0704, 0.5466], ["La", 0.3669, 0.8607, 0.9111], ["O", 0.591, 0.354, 0.5086], ["N", 0.7157, 0.9084, 0.7079], ["La", 0.1869, 0.573, 0.5075], ["La", 0.4262, 0.2762, 0.8506], ["O", 0.1322, 0.6167, 0.424], ["N", 0.0887, 0.0975, 0.428], ["O", 0.8601, 0.2903, 0.8514], ["O", 0.6305, 0.1306, 0.4208], ["O", 0.2183, 0.3381, 0.5105], ["O", 0.5823, 0.5875, 0.4411], ["La", 0.1636, 0.0267, 0.6727], ["O", 0.4061, 0.1934, 0.5528], ["O", 0.0732, 0.3974, 0.6412], ["O", 0.1526, 0.8542, 0.895], ["La", 0.7609, 0.1575, 0.8901], ["O", 0.3395, 0.4344, 0.8117], ["O", 0.2453, 0.2279, 0.8853], ["O", 0.9974, 0.7061, 0.7798], ["La", 0.0276, 0.9791, 0.9402], ["O", 0.9291, 0.0399, 0.8805], ["O", 0.3709, 0.8698, 0.9918], ["O", 0.797, 0.8929, 0.7968], ["O", 0.8306, 0.5381, 0.5283], ["N", 0.3819, 0.8249, 0.6086], ["La", 0.5935, 0.9428, 0.803], ["O", 0.1657, 0.2072, 0.7058], ["La", 0.2719, 0.9374, 0.7891], ["La", 0.8843, 0.8106, 0.6529], ["La", 0.478, 0.987, 0.5686], ["N", 0.1259, 0.6217, 0.9896], ["N", 0.7286, 0.5365, 0.9464], ["O", 0.4451, 0.8727, 0.8474], ["O", 0.2396, 0.0264, 0.9596], ["O", 0.9781, 0.4589, 0.4539], ["La", 0.7387, 0.4622, 0.4746], ["O", 0.7547, 0.0123, 0.9521], ["O", 0.8986, 0.9135, 0.4245], ["O", 0.5688, 0.7309, 0.7804], ["O", 0.9348, 0.8711, 0.5868], ["La", 0.8194, 0.5158, 0.8704], ["O", 0.5426, 0.4566, 0.872], ["La", 0.7039, 0.1649, 0.6679], ["O", 0.2819, 0.6982, 0.7899], ["La", 0.0301, 0.366, 0.7086], ["O", 0.6237, 0.1508, 0.8364], ["N", 0.2949, 0.8996, 0.7174], ["O", 0.9526, 0.0548, 0.5067], ["O", 0.1366, 0.0682, 0.6034], ["La", 0.1307, 0.5364, 0.8043], ["O", 0.7811, 0.7343, 0.8739], ["O", 0.1277, 0.5391, 0.5731], ["La", 0.1664, 0.8388, 0.582], ["La", 0.4852, 0.6547, 0.5845], ["La", 0.8116, 0.7466, 0.5455], ["O", 0.2847, 0.7797, 0.448], ["O", 0.04, 0.2029, 0.9615], ["La", 0.7505, 0.0363, 0.4848], ["La", 0.1424, 0.924, 0.4821], ["O", 0.5462, 0.0647, 0.6335], ["N", 0.3964, 0.431, 0.6016], ["N", 0.7629, 0.6516, 0.6087], ["N", 0.0682, 0.0057, 0.8006], ["N", 0.2113, 0.5128, 0.716], ["O", 0.8066, 0.2514, 0.4504], ["O", 0.0778, 0.7603, 0.5188], ["O", 0.3573, 0.1426, 0.7979], ["La", 0.4289, 0.5876, 0.7362], ["O", 0.2908, 0.4619, 0.9616], ["La", 0.5033, 0.5196, 0.9379], ["La", 0.9178, 0.0876, 0.5803], ["O", 0.3972, 0.429, 0.4405], ["La", 0.9276, 0.4606, 0.5894], ["La", 0.0654, 0.1901, 0.837], ["O", 0.5912, 0.8002, 0.5391], ["La", 0.2198, 0.2852, 0.5794], ["N", 0.4987, 0.6482, 0.6758], ["La", 0.0272, 0.2559, 0.4836], ["La", 0.4024, 0.2654, 0.4836], ["La", 0.3101, 0.2946, 0.7517], ["La", 0.8986, 0.0212, 0.7492], ["O", 0.7382, 0.3394, 0.6268], ["N", 0.6575, 0.9823, 0.7277], ["O", 0.7671, 0.5052, 0.7996], ["La", 0.4769, 0.8703, 0.6744], ["O", 0.8248, 0.2382, 0.7315], ["O", 0.4902, 0.2519, 0.952], ["N", 0.5273, 0.7364, 0.9522], ["O", 0.839, 0.6294, 0.6995], ["O", 0.7394, 0.793, 0.4631], ["La", 0.492, 0.762, 0.4779], ["La", 0.7479, 0.7656, 0.9406], ["La", 0.5612, 0.315, 0.5779], ["O", 0.0995, 0.3288, 0.7816], ["O", 0.3755, 0.6482, 0.5231], ["La", 0.134, 0.6427, 0.9169], ["O", 0.9934, 0.283, 0.5551], ["N", 0.0216, 0.5786, 0.8637], ["La", 0.7038, 0.3172, 0.7833], ["N", 0.9628, 0.7837, 0.9566], ["O", 0.1012, 0.737, 0.6483], ["O", 0.4977, 0.9819, 0.4573], ["O", 0.5279, 0.3843, 0.7476], ["O", 0.8801, 0.3706, 0.9825], ["La", 0.9667, 0.8361, 0.8413], ["La", 0.4474, 0.6303, 0.8339], ["La", 0.234, 0.547, 0.6407], ["O", 0.2791, 0.9474, 0.5301], ["O", 0.8613, 0.054, 0.6495], ["O", 0.0126, 0.9114, 0.705], ["La", 0.7839, 0.6859, 0.7641]]}, "definitions": "The barrier for holes is the channel's valence edge less the insulator's, and that for electrons is the insulator's conduction edge less the channel's. By our own rule, the glass's valence edge passes over one filled level for every 20 anions, which in oxides usually puts it 0.2 to 0.7 eV under the highest, and with nitrogen can put it further. Its conduction edge passes over up to as many empty levels that are spread over fewer than ten atoms.", "run_times": ["r²SCAN and HSE06 on the channel's crystal in our DFT code (8 atoms): 26 s on 16 vCPUs (Intel Xeon).", "melt, quench and vibrations of the glass with PET-MAD, 6 runs (92 atoms): 1,346 to 2,414 s each on 4 vCPUs (AMD EPYC).", "r²SCAN relaxation of the glass in our DFT code, 6 runs (92 atoms): 142 to 926 s each on 16 vCPUs (AMD EPYC, Intel Xeon).", "levels of the glass in our DFT code, once with HSE06 and twice with dielectric-dependent PBE0, 6 runs (92 atoms): 283 to 610 s each on 16 vCPUs (AMD EPYC, Intel Xeon).", "melt and quench of the insulator on the channel with PET-MAD, 10 runs (204 atoms): 476 to 1,217 s each on 16 vCPUs (AMD EPYC, Intel Xeon).", "r²SCAN relaxation of the stack in our DFT code, 10 runs (204 atoms): 162 to 418 s each on 16 vCPUs (AMD EPYC, Intel Xeon)."]}